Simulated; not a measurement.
{"formula": "CuAg2Zn5", "space_group": "I4/mmm", "property": "plasma frequency and Fermi velocity", "method": {"name": "r²SCAN", "program": "The DFT code and BoltzTraP2 26.3.1", "known_error": "In our tests on 28 metals, its plasma frequencies missed the measured ones by 13% in the median and were mostly too high, most of all in the magnets Fe and FeSn, at 1.7 and 2.6 times the measured."}, "notes": ["BoltzTraP2 interpolated the bands from 1066 irreducible k-points. The sums over the Fermi surface are at 300 K, without spin–orbit coupling. The plasma frequency is Drude's, unscreened. All electrons are taken to have one mean free path λ, which isn't calculated. Correlations that make electrons heavier are left out."], "values": {"plasma_frequency_eV": 8.55, "rms_fermi_velocity_1e5_m_per_s": 14.1, "resistivity_times_mean_free_path_1e-16_ohm_m2": 9.71, "lowest_plasma_frequency_eV": 8.15, "highest_plasma_frequency_eV": 8.73, "resistivity_times_mean_free_path_along_best_axis_1e-16_ohm_m2": 9.25, "resistivity_times_mean_free_path_along_worst_axis_1e-16_ohm_m2": 10.8}, "structure": {"cell": {"a": 4.064, "c": 13.908}, "sites": [["Cu", "2a", 0, 0, 0], ["Ag", "4e", 0, 0, 0.2478], ["Zn", "2b", 0, 0, 0.5], ["Zn", "8g", 0, 0.5, 0.1151]], "relaxed_in": "r²SCAN", "starting_structure": "a calculated one from the Alexandria database"}, "ground_state": {"method": "r²SCAN", "program": "dft", "energy_above_hull_meV_per_atom": 34, "magnetic_order": "none"}, "notes_on_the_results": {"notes": ["The plasma frequency is 8.73 eV in the ab plane and 8.15 along c, with a root mean square of 8.55. On their own k-mesh, these sums have 0.20 states per eV and atom at the Fermi level.", "The resistivity times λ is 9.25 × 10⁻¹⁶ Ω m² in the ab plane and 10.8 along c, with a harmonic mean of 9.71."]}, "run_times": {"this_property": ["r²SCAN single point with band energies, 2 runs (8 atoms, 400 k-points): 13 s (bands at 87 k-points) and 16 s (bands at 161 k-points) on 4 vCPUs.", "r²SCAN single point with band energies, 5 runs (8 atoms, 400 k-points): from 9 s (bands at 320 k-points) to 16 s (bands at 1,066 k-points) on 16 vCPUs, summing to 59 s.", "BoltzTraP2, band interpolation and Boltzmann transport, 4 runs (8 atoms, 5 bands): from 8 s (87 irreducible k-points) to 11 s (1,066 irreducible k-points) on 4 vCPUs (AMD EPYC), summing to 39 s.", "Together these used 20 vCPU-minutes."]}}